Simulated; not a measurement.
{"formula": "Pr4MgCo", "space_group": "F-43m", "property": "magnetic ground state among collinear orders", "method": {"name": "r²SCAN", "program": "our DFT code", "known_error": "On metals of V to Ni other than oxides and halides in our tests, it told rightly whether a magnet has a net moment or is an antiferromagnet in 82 of 96, made strong magnets' net moments 14% too large on average, and gave moments to 13 of 22 that have no magnetic order. Its competing phases and elements may have used any of our builds. Put on one zero, their energies agreed within 0.13 meV per atom in nine of ten, but about one magnetic run in fifty ended in another state."}, "notes": ["The moments are spins alone, and a site's is that within a sphere whose radius is about 0.4 of its atom's shortest bond.", "A label such as Pr1 counts that element's sites, in the structure's order.", "Pr is calculated as trivalent, with its 4f electrons held in the core, so their moment and levels are left out. Its PAW file is pslibrary's, regenerated with an added f projector that was set by agreement with VASP.", "r²SCAN puts the magnetic metals Cr, Fe and Co too low in energy beside many of their compounds, so one that has been made can seem unstable, most of all where that element is among its competing phases.", "Plain r²SCAN's moments in the antiferromagnetic metals that we tested were about right where the measured ones are large, but 1 to 2 μB too high where those are about 2 μB or less. Plain r²SCAN also gives moments, small or large, to many metals that have no magnetic order."], "caution": "Some of these results are doubtful; see the notes after them.", "structure": {"cell": {"a": 14.115}, "sites": [["Pr", "16e", 0.0949, 0.0949, 0.0949], ["Pr", "24f", 0.3111, 0, 0], ["Pr", "24g", 0.562, 0.25, 0.25], ["Mg", "16e", 0.3279, 0.3279, 0.3279], ["Co", "16e", 0.8903, 0.8903, 0.8903]], "relaxed_in": "r²SCAN", "starting_structure": "a calculated one from the Materials Project"}, "values": {"magnetic_order_without_4f_moments": "antiferromagnetic", "kind_of_order_is_decided_in_this_method": true, "net_moment_without_4f_moments_μB_per_formula_unit": 0.0, "site_moments_without_4f_moments_μB": {"Pr1": [0.05, -0.05], "Pr2": [0.11, -0.11, 0.0], "Pr3": [0.12, -0.12, 0.0], "Co": [0.91, -0.91]}, "list_of_orders": [{"order": "the ground state's order (spins opposed in 2/3 of the Co–Co pairs at 4.36 Å and 2/3 at 5.59 Å)", "energy_meV_per_magnetic_atom": -12.5}, {"order": "spins opposed in 2/3 of the Co–Co pairs at 4.36 Å and none at 5.59 Å (0.7 μB on Co)", "energy_meV_per_magnetic_atom": -4.4}, {"order": "spins opposed in none of the Co–Co pairs at 4.36 Å and 2/3 at 5.59 Å (0.5 μB on Co)", "energy_meV_per_magnetic_atom": -2.0}, {"order": "no moments", "energy_meV_per_magnetic_atom": 0}]}, "ground_state": {"method": "r²SCAN", "program": "our DFT code", "energy_above_hull_meV_per_atom": 17}, "notes_on_the_results": {"notes": ["By their coarse meshes of k-points, the list's energies can be several meV off.", "Spins are opposed in 2/3 of the Co–Co pairs at 4.38 Å and in 2/3 at 5.60 Å. The spins form alternating (100) layers, 3.1 to 4.0 Å apart.", "This is the lowest state found from 13 collinear starts. The list's distances and energies, per Co, are from rougher runs with fewer k-points, on the structure relaxed from parallel spins. With the two compared states relaxed and with the full k-points, this state lies 14.0 meV per Co below the state without moments."]}}